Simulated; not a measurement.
{"formula": "RbCl", "space_group": "Fm-3m", "property": "sound speeds, the Debye temperature, and rough estimates of the thermal conductivity", "method": {"name": "Christoffel's equation for sound, starting from the crystal as relaxed in PBEsol", "program": "dft", "run_in": "PBEsol", "by_quantity": ["Debye temperature, longitudinal speed of sound, transverse speed of sound: PBEsol, from the elastic constants"], "in_general": "The elastic constants, from strained cells in the ground state's own method, give the speeds and the Debye temperature. Cahill's model gives the conductivity of a glass, and Slack's formula a rough one for the crystal, with no scattering calculated and the anharmonicity guessed from Poisson's ratio. In our test on 51 measured crystals, with r²SCAN's elastic constants, Slack's was typically off by a factor of 2.6, either way. The ground state's own program gives the stresses. Our own scripts fit the elastic constants to them, and apply the published formulas."}, "structure": {"cell": {"a": 6.543}, "sites": [["Rb", "4a", 0, 0, 0], ["Cl", "4b", 0.5, 0.5, 0.5]], "relaxed_in": "PBEsol", "starting_structure": "a measured one from the Crystallography Open Database"}, "values": {"longitudinal_sound_speed_of_a_polycrystal_in_km/s": 3.11, "shear_sound_speed_of_a_polycrystal_in_km/s": 1.71, "Debye_mean_of_the_sound_speeds_in_km/s": 1.84, "highest_sound_speed_in_any_direction_in_km/s": 3.68, "lowest_sound_speed_in_any_direction_in_km/s": 1.33, "acoustic_impedance_of_a_polycrystal_in_MRayl": 8.9, "Debye_temperature_from_the_elastic_constants_in_K": 167, "least_lattice_thermal_conductivity_at_300_K_by_Cahill's_model_in_W/(m_K)": 0.33, "lattice_thermal_conductivity_at_300_K_by_Slack's_formula_in_W/(m_K)": 2.2}, "notes_on_the_results": {"notes": ["Sound, from the elastic constants by the DFT code's PBEsol: in a polycrystal 3.11 km/s lengthwise and 1.71 in shear, from a bulk modulus of 16.5 GPa, a shear modulus of 8.4 GPa and a density of 2.87 g/cm³. Its acoustic impedance is 8.9 MRayl.", "The three waves' speeds in km/s are 3.68, 1.33 and 1.33 along a. Over all directions they range from 1.33 to 3.68.", "Debye temperature: 167 K, from a mean speed of 1.84 km/s, which is over the single crystal's directions and weights the slowest waves most.", "Cahill's model gives 0.33 W/(m K) at 300 K for the conductivity that its lattice would have as a glass, which is roughly the least that it could have.", "Slack's formula gives 2.2 W/(m K) at 300 K, for 2 atoms in the primitive cell and a Grüneisen parameter of 1.67, which is only guessed from Poisson's ratio, 0.28. No scattering of phonons was calculated."]}, "run_times": {"this_calculation": ["PBEsol relaxation in a fixed cell for the elastic constants, 2 runs (2 atoms, 7×7×7 k-mesh, 1 step): 1 s each on 4 vCPUs (Intel Xeon)."]}}